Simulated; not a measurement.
{"material": "amorphous SiO₂/largely crystalline HfO₂ with an oxide layer of 75% Sc and 25% Ta", "family": "dipole layers between amorphous silica and largely crystalline hafnia", "design": {"dopant": "Ta", "codopant": "Sc", "share": 75}, "added_cations_1e14_per_cm2": {"Sc": 5.44, "Ta": 1.81}, "method": "Learned potentials made this structure. NEP89 quenched the two films, and PET-MAD relaxed them, and then, with every mass set to 25 u, melted the middle of the stack at 5000 K, held it at 3200 K for 4.5 ps, cooled it to 1400 K in 9 ps and then to 100 K, and relaxed it. r²SCAN at 500 eV (PAW, Γ point, dipole correction) then relaxed it for up to 12 steps, towards 0.12 eV/Å. Atoms tagged 0 stayed where the potentials put them, and those tagged 2 moved as one body. The undoped stacks' and crystalline oxides' values were calculated beforehand in the DFT code, with the same PAW files. A threshold shift is the vacuum step of a blank, which is the same stack with a layer of HfO₂, less this stack's.", "check_against_measurements": "This method missed its check: for six elements, differences between mean shifts were 0.32 V off, where 0.25 was allowed and predicting no change gives 0.44. That supports a large change's direction, and not its size. The other quantities are unchecked. Measured with Sc alone, in other stacks: −0.05 V for a whole film of its oxide, with fixed charge taken out (Adachi et al., ECS Transactions 11(4), 157, 2007).", "limits": "There is no silicon channel, gate metal or fixed charge, and the layer was put at the interface by hand. The potentials have no explicit long-range electrostatics. PET-MAD's energies favour large dipoles more than r²SCAN's do, so it probably exaggerates differences between layers. The slab's free faces can set its gap. The melt's height is fixed by an assumed volume for each oxide, which the added thickness mostly repeats.", "note": "This is one small glass. Its step scatters from glass to glass by 0.6 to 1.2 V, depending on the layer, so only the mean of many is a prediction. A state's shares are as the DFT code divides it among the atoms, and another division would give other shares.", "zero_of_the_shifts": "The blank only adds HfO₂ to HfO₂, which should shift nothing, yet its vacuum step lies 0.26 ± 0.05 V from that of the stack with no layer, for an unknown cause. So the zero of these shifts is unsure by about that much, and those from the blank were mostly more negative than the measured ones. This layer's mean shift is negative from the blank and positive from the stack with no layer, so the calculation doesn't show which way it moves a threshold.", "threshold_shift_of_all_cells_V": {"mean": -0.131, "standard_error": 0.081, "cells": 126, "mean_from_the_stack_with_no_layer": 0.129}, "r2SCAN": {"vacuum_step_hafnia_less_silica_eV": -0.78, "slab_gap_eV": 3.746, "highest_filled_state_shares": {"O": 0.96, "Si": 0.0, "Hf": 0.04, "Ta": 0.0, "Sc": 0.0}, "lowest_empty_state_shares": {"O": 0.35, "Si": 0.0, "Hf": 0.17, "Ta": 0.43, "Sc": 0.05}, "threshold_shift_V": -0.449, "largest_force_left_eV_per_angstrom": 0.094, "dopants": {"Sc": {"effective_coordination_number": 4.85, "oxygen_bond_angstrom": 2.072, "share_of_its_oxygens_on_Si": 0.43, "share_of_its_oxygens_on_Hf": 0.7}, "Ta": {"effective_coordination_number": 5.06, "oxygen_bond_angstrom": 1.943, "share_of_its_oxygens_on_Si": 0.0, "share_of_its_oxygens_on_Hf": 1.0}}, "Si_O_Si_bridges": 42, "oxygens_on_one_Si": 12, "O_O_bonds": 0}, "structure_from_the_learned_potentials": {"cell_angstrom": [10.5, 10.5, 29.0], "elements": "O Si O O Si Si O O O O O Si O Si O Si O O Si O O O O Si Si O Si O Si O Si O O O Si Si O O Si O O O Si O Si O Si Si Si O O O Si Si O O O Si O O O O O O O Si O O O O O O O O O Hf Hf O O O O O O O O Hf O O O O O O O Hf O O O O O O Hf Hf O O O O Hf O Hf Hf O O O Hf Hf O O O O Hf O O O Hf O Hf O O O Hf Hf Hf O Hf O Hf O Hf Hf Hf Hf O O Hf O O Ta O O Sc O O Sc Sc O Ta O O Sc O O O O Sc O Sc", "tags": "1000001100100110001011011011110010101011100100010011000011100010000010102122111222221221122212122111122111111221111212211121222222222211112211111111111111111111111111", "positions_angstrom": [[8.369, 9.538, 9.627], [5.124, 1.172, 6.228], [5.323, 3.706, 8.566], [8.865, 1.651, 5.931], [7.66, 2.62, 6.45], [10.136, 1.412, 6.901], [8.988, 2.06, 10.364], [3.93, 0.4, 10.267], [8.237, 4.099, 6.197], [4.528, 6.225, 8.572], [0.334, 8.496, 12.308], [8.641, 9.618, 8.058], [7.549, 8.554, 5.206], [0.467, 3.26, 15.465], [3.965, 5.964, 12.071], [0.167, 6.698, 8.592], [8.772, 8.165, 7.356], [3.753, 8.69, 9.033], [2.908, 10.003, 9.406], [9.89, 0.076, 7.779], [1.088, 2.212, 10.445], [4.791, 0.983, 12.572], [0.75, 8.021, 7.796], [9.792, 7.505, 11.563], [1.73, 9.359, 12.028], [2.434, 0.303, 8.091], [7.274, 8.788, 10.534], [8.231, 8.008, 11.602], [3.189, 4.698, 11.547], [3.261, 4.423, 9.95], [5.025, 7.752, 8.616], [9.002, 6.321, 5.387], [6.049, 1.791, 10.301], [10.246, 2.674, 7.929], [8.855, 2.057, 12.006], [6.013, 2.256, 8.763], [9.586, 0.811, 12.69], [3.163, 4.462, 7.168], [10.294, 2.756, 9.623], [3.191, 8.222, 19.84], [6.307, 9.831, 11.315], [3.552, 1.296, 5.847], [1.809, 5.321, 6.866], [3.69, 3.306, 12.302], [9.44, 5.14, 6.416], [1.423, 5.681, 8.419], [2.34, 0.419, 6.482], [10.445, 4.634, 11.682], [8.935, 7.883, 5.747], [7.305, 10.165, 7.333], [1.704, 9.609, 10.412], [9.762, 3.396, 12.479], [4.047, 4.688, 8.56], [1.264, 8.144, 6.246], [5.156, 1.198, 7.866], [0.493, 4.634, 6.146], [6.266, 7.848, 9.688], [5.284, 0.589, 11.093], [10.166, 4.359, 10.104], [9.471, 5.82, 7.893], [0.996, 1.225, 6.076], [10.416, 8.448, 5.343], [9.791, 6.019, 12.297], [2.024, 6.709, 6.0], [6.22, 2.295, 5.738], [6.49, 9.203, 6.285], [7.465, 2.416, 8.054], [5.609, 8.139, 7.14], [10.272, 7.21, 10.055], [2.268, 9.375, 5.959], [1.559, 4.58, 11.981], [5.518, 10.246, 5.55], [4.438, 5.011, 23.744], [0.67, 5.173, 19.912], [6.923, 10.26, 21.976], [8.398, 3.26, 23.363], [5.241, 7.458, 16.19], [6.405, 4.691, 13.017], [2.426, 10.497, 18.544], [1.673, 3.257, 21.978], [4.44, 8.509, 23.741], [6.92, 3.261, 21.981], [9.645, 3.269, 21.776], [4.441, 1.51, 23.741], [0.998, 9.627, 15.663], [5.808, 5.011, 22.271], [4.398, 10.262, 21.784], [2.653, 2.864, 19.337], [8.147, 0.44, 19.544], [1.673, 6.757, 21.98], [1.998, 1.505, 23.791], [9.693, 1.512, 23.73], [10.22, 0.281, 17.789], [0.559, 5.007, 22.263], [7.37, 2.148, 12.594], [7.252, 8.511, 23.792], [1.997, 5.005, 23.793], [0.372, 1.403, 20.089], [5.769, 8.668, 19.906], [5.311, 2.845, 15.128], [4.026, 10.106, 19.73], [0.562, 8.506, 22.26], [4.394, 6.762, 21.785], [3.078, 5.841, 18.94], [6.857, 8.636, 16.625], [5.163, 2.924, 17.704], [9.847, 8.677, 16.712], [10.425, 4.638, 14.87], [6.966, 9.652, 18.457], [0.563, 1.506, 22.26], [7.253, 1.509, 23.791], [5.197, 1.373, 20.128], [3.451, 0.222, 15.749], [1.536, 7.011, 19.42], [0.74, 3.347, 19.026], [1.998, 8.508, 23.791], [9.006, 9.851, 15.241], [6.922, 6.76, 21.981], [1.675, 10.258, 21.975], [8.67, 5.645, 14.805], [1.028, 3.352, 16.996], [5.621, 6.262, 17.767], [9.691, 5.012, 23.737], [4.503, 3.173, 19.613], [9.693, 8.508, 23.732], [8.399, 6.758, 23.364], [4.393, 3.265, 21.786], [9.645, 6.761, 21.775], [7.251, 5.01, 23.794], [3.143, 3.256, 23.37], [8.399, 10.258, 23.361], [5.81, 1.509, 22.269], [9.648, 10.261, 21.775], [3.145, 10.256, 23.367], [0.43, 8.677, 20.176], [5.652, 2.924, 13.183], [4.974, 10.217, 17.948], [4.709, 6.687, 19.553], [3.145, 6.756, 23.37], [5.811, 8.51, 22.269], [5.244, 1.196, 16.394], [7.632, 4.526, 15.983], [9.413, 6.963, 16.002], [8.899, 1.709, 17.316], [7.098, 0.882, 17.198], [9.277, 3.09, 18.534], [9.904, 10.281, 19.689], [7.39, 7.116, 14.139], [1.69, 0.276, 12.891], [1.808, 2.244, 12.323], [3.097, 8.764, 12.597], [5.935, 0.208, 14.811], [7.224, 9.148, 14.652], [5.477, 6.385, 13.325], [5.476, 4.933, 20.157], [2.397, 9.567, 16.933], [8.834, 8.773, 18.485], [5.166, 8.324, 14.296], [5.778, 4.438, 16.478], [1.101, 8.067, 17.714], [3.512, 8.094, 16.779], [4.946, 5.768, 15.194], [1.328, 2.396, 14.353], [0.032, 0.539, 14.362], [9.701, 2.134, 15.545], [4.102, 9.976, 13.856]]}, "structure_after_r2SCAN": {"cell_angstrom": [10.5, 10.5, 29.0], "elements": "O Si O O Si Si O O O O O Si O Si O Si O O Si O O O O Si Si O Si O Si O Si O O O Si Si O O Si O O O Si O Si O Si Si Si O O O Si Si O O O Si O O O O O O O Si O O O O O O O O O Hf Hf O O O O O O O O Hf O O O O O O O Hf O O O O O O Hf Hf O O O O Hf O Hf Hf O O O Hf Hf O O O O Hf O O O Hf O Hf O O O Hf Hf Hf O Hf O Hf O Hf Hf Hf Hf O O Hf O O Ta O O Sc O O Sc Sc O Ta O O Sc O O O O Sc O Sc", "tags": "1000001100100110001011011011110010101011100100010011000011100010000010102122111222221221122212122111122111111221111212211121222222222211112211111111111111111111111111", "positions_angstrom": [[8.357, 9.538, 9.625], [5.124, 1.172, 6.228], [5.323, 3.706, 8.566], [8.865, 1.651, 5.931], [7.66, 2.62, 6.45], [10.136, 1.412, 6.901], [8.977, 2.013, 10.314], [3.88, 0.397, 10.263], [8.237, 4.099, 6.197], [4.528, 6.225, 8.572], [0.312, 8.425, 12.296], [8.641, 9.618, 8.058], [7.549, 8.554, 5.206], [0.393, 3.172, 15.385], [3.948, 5.936, 11.994], [0.167, 6.698, 8.592], [8.772, 8.165, 7.356], [3.753, 8.69, 9.033], [2.879, 9.984, 9.398], [9.89, 0.076, 7.779], [1.086, 2.167, 10.417], [4.738, 0.955, 12.545], [0.75, 8.021, 7.796], [9.758, 7.448, 11.556], [1.687, 9.304, 11.973], [2.434, 0.303, 8.091], [7.264, 8.779, 10.524], [8.209, 7.978, 11.581], [3.16, 4.665, 11.512], [3.229, 4.388, 9.917], [5.025, 7.752, 8.616], [9.002, 6.321, 5.387], [6.016, 1.775, 10.296], [10.246, 2.674, 7.929], [8.838, 1.974, 11.953], [6.013, 2.256, 8.763], [9.532, 0.691, 12.595], [3.163, 4.462, 7.168], [10.291, 2.725, 9.612], [3.068, 8.085, 19.729], [6.274, 9.814, 11.289], [3.552, 1.296, 5.847], [1.809, 5.321, 6.866], [3.677, 3.284, 12.262], [9.44, 5.14, 6.416], [1.423, 5.681, 8.419], [2.34, 0.419, 6.482], [10.426, 4.569, 11.673], [8.935, 7.883, 5.747], [7.305, 10.165, 7.333], [1.647, 9.572, 10.359], [9.762, 3.299, 12.433], [4.047, 4.688, 8.56], [1.264, 8.144, 6.246], [5.156, 1.198, 7.866], [0.493, 4.634, 6.146], [6.268, 7.834, 9.677], [5.244, 0.567, 11.073], [10.156, 4.321, 10.092], [9.471, 5.82, 7.893], [0.996, 1.225, 6.076], [10.416, 8.448, 5.343], [9.747, 5.953, 12.266], [2.024, 6.709, 6.0], [6.22, 2.295, 5.738], [6.49, 9.203, 6.285], [7.465, 2.416, 8.054], [5.609, 8.139, 7.14], [10.25, 7.186, 10.049], [2.268, 9.375, 5.959], [1.54, 4.547, 11.961], [5.518, 10.246, 5.55], [4.304, 4.867, 23.615], [0.577, 5.034, 19.806], [6.789, 10.116, 21.847], [8.264, 3.116, 23.234], [5.146, 7.357, 16.085], [6.441, 4.636, 12.956], [2.315, 10.367, 18.426], [1.539, 3.113, 21.848], [4.306, 8.365, 23.611], [6.786, 3.117, 21.852], [9.511, 3.124, 21.647], [4.307, 1.366, 23.612], [0.91, 9.502, 15.531], [5.674, 4.867, 22.142], [4.264, 10.118, 21.654], [2.549, 2.71, 19.216], [8.043, 0.334, 19.408], [1.539, 6.612, 21.85], [1.864, 1.361, 23.662], [9.559, 1.368, 23.6], [10.146, 0.155, 17.664], [0.425, 4.863, 22.133], [7.358, 2.085, 12.549], [7.118, 8.367, 23.663], [1.863, 4.86, 23.663], [0.262, 1.266, 19.968], [5.645, 8.536, 19.775], [5.276, 2.754, 15.034], [3.913, 9.965, 19.608], [0.428, 8.362, 22.131], [4.26, 6.618, 21.656], [2.965, 5.722, 18.787], [6.763, 8.527, 16.523], [5.044, 2.809, 17.589], [9.755, 8.56, 16.609], [10.339, 4.538, 14.772], [6.852, 9.545, 18.347], [0.429, 1.362, 22.13], [7.119, 1.365, 23.662], [5.088, 1.224, 19.992], [3.355, 0.123, 15.642], [1.429, 6.878, 19.3], [0.643, 3.219, 18.926], [1.864, 8.364, 23.662], [8.925, 9.763, 15.154], [6.788, 6.616, 21.852], [1.541, 10.113, 21.845], [8.577, 5.53, 14.716], [0.974, 3.28, 16.901], [5.513, 6.155, 17.648], [9.557, 4.868, 23.608], [4.392, 3.032, 19.501], [9.559, 8.364, 23.603], [8.265, 6.614, 23.235], [4.259, 3.121, 21.657], [9.512, 6.617, 21.646], [7.117, 4.866, 23.665], [3.009, 3.112, 23.241], [8.265, 10.114, 23.232], [5.676, 1.365, 22.14], [9.515, 10.116, 21.646], [3.011, 10.112, 23.238], [0.302, 8.533, 20.048], [5.643, 2.889, 13.113], [4.862, 10.088, 17.819], [4.59, 6.551, 19.433], [3.011, 6.612, 23.241], [5.677, 8.366, 22.14], [5.139, 1.1, 16.3], [7.549, 4.416, 15.895], [9.316, 6.837, 15.927], [8.8, 1.57, 17.214], [6.986, 0.77, 17.091], [9.201, 2.957, 18.403], [9.797, 10.15, 19.566], [7.355, 7.043, 14.037], [1.648, 0.21, 12.839], [1.812, 2.187, 12.293], [3.069, 8.7, 12.483], [5.847, 0.102, 14.726], [7.152, 9.054, 14.56], [5.48, 6.33, 13.23], [5.349, 4.797, 20.029], [2.293, 9.439, 16.813], [8.728, 8.672, 18.367], [5.12, 8.226, 14.19], [5.688, 4.343, 16.394], [1.001, 7.953, 17.594], [3.401, 7.966, 16.631], [4.908, 5.676, 15.069], [1.276, 2.317, 14.286], [-0.036, 0.442, 14.284], [9.644, 2.031, 15.463], [4.05, 9.896, 13.785]]}, "run_times": ["melt and quench of 2 cells with the learned potential PET-MAD, 64 runs (166 atoms): 2,144 to 5,477 s each on 4 vCPUs (AMD EPYC, Intel Xeon).", "r²SCAN relaxation, 127 runs (166 atoms): 121 to 1,001 s each on 16 vCPUs (AMD EPYC, Intel Xeon).", "HSE06 single point, 4 runs (166 atoms): 422 to 528 s each on 16 vCPUs (AMD EPYC)."]}